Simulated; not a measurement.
{"formula": "Sn3PS4Cl3", "space_group": "R3", "property": "effective masses", "method": {"name": "r²SCAN+rVV10 without spin–orbit coupling or phonons, as the bare bands' conductivity masses, averaged over each edge's carriers at 300 K", "program": "The DFT code and BoltzTraP2 26.3.1", "known_error": "In our tests against HSE06 with spin–orbit coupling, r²SCAN's mean masses were 8% off for the electrons of 12 semiconductors and 13% off for the holes of nine, which were mostly too light."}, "notes": ["A carrier's mass is the harmonic mean over directions.", "The distance to the next band is the least at one k-point, among the states within 0.1 eV of the edge.", "Spin–orbit coupling on its heavy atoms can change the masses markedly.", "Coordinates of k are in the reciprocal axes of the conventional cell.", "The remaining notes are on the crystal's structure and ground state.", "The gap in r²SCAN+rVV10 is typically 20 to 30% too narrow, by our tests."], "caution": "The crystal's structure or ground state is in some doubt; see the notes after the results.", "values": {"electron_mass_mₑ": 0.85, "electron_masses_by_direction_mₑ": {"in the ab plane": 4.4, "along c": 0.32}, "electron_density_of_states_mass_mₑ": 5.2, "effective_density_of_conduction_states_at_300_K_per_cm3": 2.9e+20, "conduction_bottom_at": "near k = (0.09, 0.43, 0.31)", "distance_to_the_next_conduction_band_eV": 0.35, "hole_mass_mₑ": 0.87, "hole_masses_by_direction_mₑ": {"in the ab plane": 15, "along c": 0.3}, "hole_density_of_states_mass_mₑ": 5.2, "effective_density_of_valence_states_at_300_K_per_cm3": 2.9e+20, "valence_top_at": "zone-boundary point k = (0.5, 0, 0.5)", "distance_to_the_next_valence_band_eV": 0.08}, "structure": {"cell": {"a": 14.283, "c": 5.535}, "sites": [["Sn", "9b", 0.1066, 0.8863, 0], ["P", "3a", 0, 0, 0.4646], ["S", "3a", 0, 0, 0.0801], ["S", "9b", 0.0437, 0.155, 0.5438], ["Cl", "9b", 0.1502, 0.7509, 0.65]], "relaxed_in": "r²SCAN+rVV10", "starting_structure": "a calculated one, made by putting other elements into a structure from the Materials Project or the Crystallography Open Database and relaxing it with the learned potential PET-OMat"}, "ground_state": {"method": "r²SCAN+rVV10", "program": "dft", "energy_above_hull_meV_per_atom": 89, "magnetic_order": "none"}, "notes_on_the_results": {"notes": ["The remaining notes are on the crystal's structure and ground state.", "The crystal's relaxation moved far from the starting structure."]}, "run_times": {"this_property": ["r²SCAN+rVV10 single point with band energies, 6 runs (11 atoms, 32 k-points): from 10 s (bands at 37 k-points) to 32 s (bands at 320 k-points) on 16 vCPUs (Intel Xeon), summing to 2.1 min.", "r²SCAN+rVV10 single point with band energies (11 atoms, 32 k-points, bands at 2 k-points): 11 s on 4 vCPUs (Intel Xeon).", "BoltzTraP2, band interpolation and Boltzmann transport (11 atoms, 5 bands, 804 irreducible k-points): 19 s on 4 vCPUs (AMD EPYC).", "Together these used 36 vCPU-minutes."]}}